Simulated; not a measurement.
{"formula": "C10H8Br2N2Pb", "space_group": "C2/c", "property": "band gap under pressure", "method": {"name": "r²SCAN+rVV10, from cells of slightly less and more volume with the shape and atoms relaxed, at 0 K", "program": "dft", "known_error": "In our tests of r²SCAN on nine mostly stiff crystals without moments, the gap's dE/d ln V was on average 1.0 eV from the measured one and its dE/dP 7 meV per GPa, though a soft crystal's error per GPa can be many times that."}, "notes": ["Its molecules, chains or layers are only weakly bound to one another, so the modulus, and any slope per GPa, is rough.", "The slopes leave out spin–orbit coupling, which can change them.", "The remaining notes are on the crystal's structure and ground state.", "Without spin–orbit coupling, the gap in r²SCAN+rVV10 of a halide of Tl or Pb is typically about 10% too narrow."], "structure": {"cell": {"a": 15.576, "b": 9.808, "c": 8.154, "beta": 102.27}, "sites": [["N", "8f", 0.0681, 0.2231, 0.3841], ["H", "8f", 0.0563, 0.1177, 0.8389], ["H", "8f", 0.157, 0.3313, 0.5589], ["H", "8f", 0.184, 0.1051, 0.072], ["H", "8f", 0.2369, 0.1242, 0.6902], ["Pb", "4e", 0, 0.4383, 0.25], ["C", "8f", 0.0385, 0.1012, 0.3209], ["C", "8f", 0.0795, 0.0189, 0.8883], ["C", "8f", 0.137, 0.2296, 0.5133], ["C", "8f", 0.1517, 0.0119, 0.0207], ["C", "8f", 0.1812, 0.1146, 0.5854], ["Br", "8f", 0.1268, 0.3884, 0.0238]], "relaxed_in": "r²SCAN+rVV10", "starting_structure": "a measured one from the Crystallography Open Database"}, "values": {"gap_slope_with_pressure_meV_per_GPa": -245, "gap_slope_with_log_volume_eV": 2.69, "least_direct_gap_slope_with_log_volume_eV": 2.69, "hydrostatic_bulk_modulus_GPa": 11.0}, "ground_state": {"method": "r²SCAN+rVV10", "program": "dft", "energy_above_hull_meV_per_atom": 187, "band_gap_eV": 2.02, "band_gap_with_spin_orbit_eV": 1.96, "magnetic_order": "none"}, "notes_on_the_results": {"notes": ["With 2% less and more volume (steps of 0.02 in ln V), and the shape and atoms relaxed, the pressure changes by +0.23 and −0.20 GPa, which is a bulk modulus of 11.0 GPa. Each 1% of volume changes a by 0.48%, b by 0.16% and c by 0.46%, and the angles too.", "The r²SCAN+rVV10 gap changes by −54 meV when squeezed and by +53 meV when stretched, so dE/d ln V is 2.69 eV and dE/dP is −244.9 meV per GPa.", "The gap stays direct, so the least direct gap has nearly the same slope."]}, "run_times": {"this_property": ["r²SCAN+rVV10 relaxation in a fixed cell, 9 runs (46 atoms, 64 k-points): from 13 s (1 step) to 38 s (8 steps) on 16 vCPUs (AMD EPYC), summing to 4.1 min.", "r²SCAN+rVV10 single point with band energies, 3 runs (46 atoms, 18 k-points, bands at 36 k-points): 10 to 12 s each on 16 vCPUs (AMD EPYC), summing to 33 s.", "Together these used 74 vCPU-minutes."]}}